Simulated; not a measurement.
{"property": "XPS core-level shifts at a defect", "host": "β-Si₃N₄", "formula": "Si3N4", "space_group": "P6_3/m", "defect": "an interstitial Si", "symbol": "Si_i(-2)", "charge": -2, "series": ["Core-level shifts of the host's atoms around native defects in β-Si₃N₄"], "method": "Every value is calculated by DFT, and not measured, in the plane-wave PAW program VASP 6.6.1. The cell has 168 sites, on a lattice from r²SCAN in our DFT code, with one mean-value k-point, a cutoff of 410 eV and the PAW files N and Si_GW. The start is the lowest state of this charge in an earlier search of many sites, shapes and spins, in r²SCAN and HSE06. Its relaxation is in the meta-GGA r²SCAN, as a closed shell. That state's bonds, charges and core levels are used to choose at most three atoms, within 5.5 Å of the defect. On that structure, r²SCAN, the screened hybrid HSE06 and the GGA PBEsol give each one's binding energy as the difference of two total energies (ΔSCF), without and with a whole core hole. Its electron leaves the cell, the valence electrons relax, and the atoms and the other core electrons are held. The hole has no spin, and there is no spin–orbit coupling. Such an energy holds a constant of the PAW file, so only its shift is given, from a reference in the same supercell. Our own code aligns each cell with the perfect one by its far atoms' core levels, and takes out the potential of a charged defect's images, as Kumagai and Oba's point charges (Phys. Rev. B 89, 195205) in the crystal's calculated static permittivity. Bader charges are from critic2, with the smooth valence density summed in the whole density's basins, so they can differ from all-electron ones. The warm-ups start from neutral atoms' density, which in a charged cell draws a harmless warning from VASP's mixer (BRMIX).", "definitions": "A positive shift is to a higher binding energy. It's that between two peaks of one sample, with one Fermi level, in the limit of few defects. A defect that moves the Fermi level also moves all the peaks together, which isn't counted. A charged defect's own potential is counted, with no screening by free carriers or by a nearby defect of the other sign. The initial-state part is from the Kohn–Sham core level in the ground state, and the screening part is the rest, which is negative where the electrons screen the hole better than at the reference. The final state is the one that an SCF with a closed shell reached, and there are no satellites, widths or intensities. Few atoms lie beside a dilute defect, so a shift doesn't show that its peak could be seen. A small v is a vacancy.", "lab_check": "This method missed its lab check, whose mark was a mean miss of 25%. On 36 shifts of a host's atom with one or two known bonds changed, r²SCAN's mean miss was 0.63 eV, or 56% of the measured shifts' mean size (59% in HSE06 and 52% in PBEsol). Of the 34 that were measured at 0.3 eV or more, it gave 33 the right sign and 1 almost no shift, but it gave the smaller shift of Si–H in silicon the wrong sign. All are lines of O, C, Si, Ge or As, so no metal's line was checked, and none was measured at a lone defect in a bulk crystal. They are of the same bond at a surface, at an interface or in a film, where its strain, screening and charge differ. Our shift was too large in 13 of the 14 where our defect was charged (mostly O–H), and too small in 15 of the 22 where it was neutral. On 6 shifts between two forms of a guest, mostly in heavily doped or implanted samples, r²SCAN's mean miss was 2.55 eV (89%), with every sign right. Most of that miss is from two shifts in SiO₂ between forms of opposite charge, which it made about 2.5 times too large.", "known_error": "In our tests in r²SCAN, a cell about twice as large moved 35 shifts at 16 charged defects by a mean 0.02 eV (1.5% of their mean size) and at most 0.08, and 12 shifts at 6 neutral ones by a mean 0.04 eV (6%) and at most 0.15, at a deep defect in silicon. A cutoff of 600 eV with harder PAW files for the light elements moved 20 shifts by a mean 0.01 eV (0.7%). Like atoms' core levels in the perfect cells differ by up to 0.04 eV, and mostly by under 0.01, so a shift of under 0.1 eV means little. Searching 47 defects again, with three times the random moves, found a state that was over 0.1 eV lower at 5 of their 154 stable charges (3%), all in oxides.", "notes": ["In our tests on a few gas molecules, the frozen core of this PAW file for Si made Si 2p shifts about 10% larger than all-electron ΔSCF's in PySCF with bonds to F or Cl, and about 20% with bonds to O."], "lines": [{"line": "Si 2p", "atom": "Si1", "which": "part of the defect itself, on no site of Si's own or sharing one", "neighbours_in_r²SCAN": "2 N at 2.21 to 2.54 Å and 4 Si at 2.37 to 2.61 Å", "Bader_charge_in_r²SCAN_e": -0.62, "against": "the line of Si in the perfect crystal", "shift_eV": {"r²SCAN": -5.44, "HSE06": -5.34, "PBEsol": -4.93}, "agreement_between_methods": "The three methods agree on the sign. They span 0.51 eV, or 10% of their mean size.", "parts_in_r²SCAN_eV": {"initial_state": -4.58, "screening": -0.86}, "alignment_and_images_included_in_r²SCAN_eV": -0.71, "reference_sites_in_r²SCAN": [{"neighbours": "4 N at 1.73 to 1.74 Å", "Bader_charge_e": 3.08}]}, {"line": "N 1s", "atom": "N8", "which": "of the N at and around the defect, the one with the largest initial-state shift, which is on or near a site of its own, 2.9 Å from the nearest part of the defect", "neighbours_in_r²SCAN": "3 Si at 1.67 to 1.79 Å", "Bader_charge_in_r²SCAN_e": -2.31, "against": "the line of N on the same kind of site in the perfect crystal", "shift_eV": {"r²SCAN": -2.25, "HSE06": -2.24, "PBEsol": -2.14}, "shift_from_the_mean_line_of_all_its_sites_eV": {"r²SCAN": -2.15, "HSE06": -2.14, "PBEsol": -2.04}, "agreement_between_methods": "The three methods agree on the sign. They span 0.11 eV, or 5% of their mean size.", "parts_in_r²SCAN_eV": {"initial_state": -1.92, "screening": -0.33}, "alignment_and_images_included_in_r²SCAN_eV": -0.67, "reference_sites_in_r²SCAN": [{"is_this_atom's": true, "share": 0.75, "neighbours": "3 Si at 1.73 to 1.74 Å", "Bader_charge_e": -2.31, "shift_from_the_mean_eV": 0.1}, {"share": 0.25, "neighbours": "3 Si at 1.73 Å", "Bader_charge_e": -2.31, "shift_from_the_mean_eV": -0.3}]}], "structure_in_r²SCAN": {"shape": "One Si lies between the sites, with 2 N at 2.21 to 2.54 Å and 4 Si at 2.37 to 2.61 Å.", "largest_force_eV_per_Å": 0.02, "triplet_above_the_closed_shell_at_this_structure_and_k_point_eV": 2.0, "nearest_and_most_shifted_atoms": {"columns": "atom, x, y and z (Å from the defect's middle), Bader charge (e), and initial-state shift (eV; N 1s and Si 2p) from its own site in the perfect crystal, or for one of the defect's own atoms from its reference", "rows": ["Si1 0.000 0.000 0.000 -0.62 -4.58", "N2 1.296 -1.796 0.002 -2.28 -1.02", "Si3 0.075 -1.915 -1.391 +2.76 -1.25", "Si4 0.075 -1.918 1.393 +2.76 -1.24", "Si5 -2.122 -1.106 0.001 +2.87 -1.10", "N6 -2.440 0.706 0.002 -2.28 -0.56", "Si7 2.537 -0.605 -0.001 +3.05 -1.08", "N8 -1.687 -1.757 -1.613 -2.31 -1.92", "N9 -1.686 -1.757 1.616 -2.31 -1.91", "N10 2.528 0.372 1.459 -2.31 -0.84", "N11 2.530 0.371 -1.460 -2.31 -0.84", "N12 1.402 2.633 0.001 -2.32 -0.77", "Si13 -0.231 3.256 0.002 +3.08 -0.62", "N14 -1.064 2.757 -1.443 -2.32 -0.68", "Si15 -2.437 1.672 -1.446 +3.07 -0.63", "N16 -1.063 2.757 1.449 -2.32 -0.67", "Si17 -2.343 -1.021 -2.959 +3.08 -1.24", "Si18 -2.343 -1.020 2.962 +3.08 -1.24", "N19 -3.842 -1.646 -0.001 -2.30 -1.23"]}, "primitive_cell_Å": ["0.0000 0.0000 -2.9061", "3.8027 -6.5865 0.0000", "-7.6055 0.0000 0.0000"], "supercell_matrix": [[0, 2, 1], [0, 1, -1], [-4, -1, 0]], "nearest_image_Å": 13.2}, "run_times": ["r²SCAN relaxation in VASP, with core levels and a triplet's single point (169 atoms): 794 s on 16 vCPUs (Intel Xeon).", "r²SCAN relaxation of the perfect cell in VASP, with core levels and Bader charges (168 atoms): 447 s on 16 vCPUs (AMD EPYC).", "r²SCAN single point in VASP, and its Bader charges in critic2, 2 runs (168 to 169 atoms): 201 to 265 s each on 16 vCPUs (AMD EPYC).", "r²SCAN single points without a core hole and with each, in VASP, from a semilocal warm-up, 3 runs (168 to 169 atoms): 382 to 747 s each on 16 vCPUs (AMD EPYC).", "HSE06 single point without a core hole, in VASP, from a semilocal warm-up, 2 runs (168 to 169 atoms): 684 to 787 s each on 16 vCPUs (AMD EPYC, Intel Xeon).", "HSE06 single point with a core hole, in VASP, from a semilocal warm-up, 5 runs (168 to 169 atoms): 758 to 913 s each on 16 vCPUs (AMD EPYC, Intel Xeon).", "PBEsol single points without a core hole and with each, in VASP, from a semilocal warm-up, 3 runs (168 to 169 atoms): 148 to 309 s each on 16 vCPUs (AMD EPYC, Intel Xeon).", "PBEsol single point without a core hole, in VASP, from a semilocal warm-up (168 atoms): 168 s on 16 vCPUs (AMD EPYC)."]}